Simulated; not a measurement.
{"formula": "CaLaY2", "space_group": "P4mm", "property": "electric field gradients and quadrupole couplings", "method": {"name": "r²SCAN", "program": "dft", "known_error": "In our tests on 74 crystals, none a known magnet or with a U, 83 quadrupole couplings lay typically 10% from the measured ones, but small ones can be far off, and in four salts with nearly degenerate d orbitals Fe's Mössbauer splittings were mostly 1.6 to 3 times too large."}, "notes": ["The gradients are for atoms at rest. Vzz is the tensor's principal value of largest size. A coupling is the size of eQVzz/h, for the isotope's tabulated quadrupole moment Q (Stone, IAEA, INDC(NDS)-0833, 2021). A site's number counts its element's sites in the structure's order.", "The gradients are those of the magnetic state, whose order, uneven filling of the orbitals or slight distortion can give a site a gradient or an asymmetry that the structure's symmetry forbids. Where it makes a site's atoms differ, the largest is given. An NQR line leaves out the hyperfine field of that order, which would split it.", "The remaining notes are on the crystal's structure and ground state.", "r²SCAN can give a metal moments that are too large, or that the real one lacks, and can choose the wrong order."], "caution": "Some of these results are doubtful; see the notes after them.", "structure": {"cell": {"a": 3.751, "c": 10.506}, "sites": [["Ca", "1a", 0, 0, 0], ["La", "1b", 0.5, 0.5, 0.2726], ["Y", "1a", 0, 0, 0.5105], ["Y", "1b", 0.5, 0.5, 0.7328]], "relaxed_in": "r²SCAN", "starting_structure": "a calculated one from the Alexandria database"}, "values": {"sites": {"Ca": {"Vzz_1e21_V_per_m2": -0.58, "asymmetry": 0.0, "isotope": "43Ca", "quadrupole_coupling_size_MHz": 0.573, "highest_NQR_line_MHz": 0.123}, "La": {"Vzz_1e21_V_per_m2": -2.46, "asymmetry": 0.0, "Vzz_axis": "along c", "isotope": "139La", "quadrupole_coupling_size_MHz": 12.2, "highest_NQR_line_MHz": 2.62}, "Y1": {"Vzz_1e21_V_per_m2": 3.76, "asymmetry": 0.0}, "Y2": {"Vzz_1e21_V_per_m2": 2.33, "asymmetry": 0.0}}}, "ground_state": {"method": "r²SCAN", "program": "dft", "energy_above_hull_meV_per_atom": 58, "magnetic_order": "antiferromagnetic"}, "notes_on_the_results": {"notes": ["At Ca, Y1 and Y2, a coarser mesh of k-points may change the gradient by up to a quarter, or by 0.04 × 10²¹ V/m² where it is small.", "The remaining notes are on the crystal's structure and ground state.", "Against the structure on which the magnetic orders were first compared, the lowest one's relaxation strains the crystal by up to 2.4% and shifts atoms by up to 0.07 Å."]}, "run_times": {"this_property": ["r²SCAN single point with electric field gradients, 2 runs (8 atoms, spin-polarised): 76 s (1,452 k-points) and 1.8 min (676 k-points) on 16 vCPUs."]}}